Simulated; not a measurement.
{"material": "amorphous Sn₅₀Ge₃₀Zn₂₀ oxide", "nominal_atomic_percent": {"Ge": 10.71, "O": 64.29, "Sn": 17.86, "Zn": 7.14}, "how_its_cells_were_made": "The learned potential PET-MAD-S 1.6 cooled 6 melts of about 101 atoms (starting temperature 3400 to 4000 K) at 75 to 89 K/ps, with its pressure corrected to DFT's, to 45% of their starting temperature, and then to 300 K in a few ps. VASP, in r²SCAN+rVV10 without spin, then relaxed each glass's atoms and volume at 0 K. Springs kept the hot anions from pairing. So fast a quench leaves more disorder than a real glass has, and the composition may really crystallise or unmix.", "cell": "Number 5 of 6. One cell's values scatter about the glass's.", "atoms_in_the_cell": {"Ge": 11, "O": 66, "Sn": 18, "Zn": 8}, "structure": {"method": "A learned potential's quench, last relaxed in r²SCAN+rVV10 by our DFT code.", "cubic_cell_side_angstrom": 10.907, "positions_angstrom": {"Ge": [[5.23, 4.27, 1.43], [6.92, 7.75, 6.11], [1.3, 10.05, 7.13], [5.13, 6.04, 4.08], [0.64, 4.39, 7.67], [10.2, 1.27, 6.09], [9.25, 2.29, 8.81], [8.69, 8.37, 3.53], [5.27, 0.18, 4.39], [5.97, 1.29, 1.67], [6.3, 9.27, 9.06]], "O": [[4.41, 4.44, 4.45], [1.23, 2.87, 1.07], [6.86, 2.41, 5.42], [0.57, 4.3, 5.89], [3.94, 10.16, 3.78], [6.28, 3.01, 2.11], [10.54, 2.35, 7.51], [6.86, 0.64, 0.39], [8.02, 9.2, 9.95], [2.69, 7.94, 9.59], [10.06, 9.41, 3.49], [3.97, 7.31, 3.92], [7.81, 8.55, 1.97], [5.87, 7.65, 9.54], [1.69, 3.48, 8.72], [7.38, 8.75, 7.56], [4.32, 1.67, 4.59], [5.17, 7.89, 6.61], [5.64, 5.37, 0.08], [1.55, 5.67, 3.55], [2.85, 0.24, 7.23], [9.14, 6.69, 3.33], [0.18, 7.78, 0.9], [7.61, 8.78, 4.84], [1.76, 2.68, 3.81], [7.39, 5.01, 8.94], [0.08, 6.96, 5.48], [10.55, 4.24, 2.73], [0.67, 0.23, 5.9], [4.82, 3.07, 10.72], [8.8, 0.36, 6.6], [9.87, 1.99, 4.58], [7.84, 2.7, 7.84], [10.01, 10.09, 0.73], [9.82, 4.85, 8.02], [5.82, 4.64, 6.97], [3.09, 3.18, 6.39], [0.1, 5.23, 10.87], [1.09, 0.5, 2.65], [4.93, 2.45, 8.01], [4.07, 5.51, 8.89], [4.8, 7.94, 1.12], [2.29, 8.78, 6.38], [9.95, 7.23, 9.42], [2.48, 6.06, 0.46], [4.2, 1.04, 1.7], [8.28, 6.44, 0.49], [1.82, 8.55, 3.23], [6.54, 6.31, 5.04], [8.73, 4.31, 5.16], [10.36, 9.1, 7.3], [3.49, 3.99, 1.82], [9.48, 0.69, 9.46], [8.36, 6.61, 6.71], [2.79, 5.96, 5.95], [6.56, 0.55, 3.23], [5.83, 5.61, 2.53], [4.55, 9.89, 8.94], [2.79, 1.18, 9.93], [9.07, 1.82, 2.15], [1.04, 6.15, 8.12], [2.37, 9.74, 0.92], [1.13, 10.03, 8.88], [9.26, 3.22, 10.27], [5.7, 10.64, 6.0], [6.92, 0.02, 8.59]], "Sn": [[2.81, 9.99, 9.94], [7.88, 4.58, 6.9], [4.25, 6.88, 10.44], [9.14, 8.28, 0.4], [5.54, 4.15, 9.12], [2.07, 7.45, 4.82], [0.01, 2.18, 2.8], [3.11, 2.3, 0.66], [2.35, 4.25, 4.86], [0.57, 9.56, 2.03], [1.03, 6.89, 10.15], [2.94, 2.03, 8.07], [5.06, 3.07, 5.85], [8.82, 10.09, 8.26], [10.22, 7.11, 7.36], [9.09, 5.2, 10.1], [10.16, 5.39, 4.36], [1.32, 4.86, 1.61]], "Zn": [[3.65, 8.79, 2.38], [8.76, 0.66, 0.6], [4.24, 9.63, 6.88], [7.97, 2.17, 3.8], [4.24, 6.32, 7.17], [2.7, 0.87, 3.68], [6.89, 1.04, 6.94], [6.57, 7.09, 1.38]]}}, "density": {"method": "The volume that VASP's r²SCAN+rVV10 gave after the learned potential's quench.", "known_error": "It was 4% from the measured density (root mean square) in 45 oxide glasses and dense films.", "g_per_cm3": 5.78}, "thermal_conductivity": {"method": "Calculated by the harmonic theory of Allen and Feldman, in r²SCAN+rVV10 without spin, by our plane-wave PAW DFT code. That relaxed the cell's atoms again at its volume, to 0.003 eV/Å, and found its force constants by perturbation theory, at 500 eV and Γ. They were interpolated to 4×4×4 wavevectors, with the long-ranged forces of the Born charges. A mode's diffusivity sums its couplings to the others by the heat flux, and we gave that sum's delta function a Gaussian's standard deviation of 1.1 meV, which is four spacings of the lower half of the modes. The modes have Bose–Einstein statistics, and the structure is frozen at every temperature. Anharmonicity, the long free paths of sound waves, any electrons' heat and a film's interfaces are left out.", "known_error": "It usually reads low, and it failed its check on films. For about 55 bulk oxide glasses at room temperature, it gave a median 0.8 of the measured value, and 0.65 to 1.1 for eight in ten. About a quarter of those were measured as diffusivities, which we multiplied by our own heat capacities. For 19 oxide and nitride films the median was 0.8 too, but that range was 0.5 to 1.6, and it predicted the changes between one laboratory's films no better than assuming none. In–Zn and In–Ga–Zn oxides read 0.45 to 0.75, and no oxide of Hf or Zr could be checked. Other temperatures are nearly unchecked, and the cold values can be much lower still, as Si₃N₄'s was at 100 K.", "at_300_k_w_per_m_k": 0.707, "along_x_y_and_z_at_300_k_w_per_m_k": [0.72, 0.721, 0.68], "by_temperature_w_per_m_k": {"100 K": 0.395, "150 K": 0.521, "200 K": 0.606, "250 K": 0.665, "300 K": 0.707, "400 K": 0.76, "500 K": 0.789, "600 K": 0.806}}, "dielectric_response": {"method": "Perturbation theory in r²SCAN+rVV10 by our DFT code, on a shifted 2×2×2 mesh, with the ions' part from the harmonic modes at Γ. One soft mode can dominate that part in a cell.", "known_error": "These weren't themselves checked against measurements. In 356 oxide cells both constants were a median 2% above those of a method in VASP, whose static constant erred by about 25% against measured oxides. That one was 1.6 to 1.8 times too high for five of nine films with much La or Zr, and only 0.4 to 0.6 of the four highest measured constants, those of Nb₂O₅, SrTa₂O₆, LaLuO₃ and a bismuth borate.", "electronic_dielectric_constant": 3.91, "static_dielectric_constant": 11.8, "mean_born_charges_e": {"Ge": 3.52, "O": -1.96, "Sn": 4.02, "Zn": 2.29}}, "run_times": ["r²SCAN+rVV10 relaxation, perturbation theory with a field and Allen–Feldman sums in our DFT code (103 atoms): 647 s on 16 vCPUs (AMD EPYC)."]}